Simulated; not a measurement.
{"formula": "Sr2Al3Ge4", "space_group": "Cmce", "property": "plasma frequency and Fermi velocity", "method": {"name": "r²SCAN", "program": "The DFT code and BoltzTraP2 26.3.1", "known_error": "In our tests on 28 metals, its plasma frequencies missed the measured ones by 13% in the median and were mostly too high, most of all in the magnets Fe and FeSn, at 1.7 and 2.6 times the measured."}, "notes": ["BoltzTraP2 interpolated the bands from 13338 irreducible k-points. The sums over the Fermi surface are at 300 K, without spin–orbit coupling. The plasma frequency is Drude's, unscreened. All electrons are taken to have one mean free path λ, which isn't calculated. Correlations that make electrons heavier are left out."], "structure": {"cell": {"a": 6.105, "b": 15.644, "c": 8.001}, "sites": [["Sr", "8f", 0, 0.1119, 0.4132], ["Al", "4a", 0, 0, 0], ["Al", "8e", 0.25, 0.2841, 0.25], ["Ge", "8e", 0.25, 0.4464, 0.25], ["Ge", "8f", 0, 0.1894, 0.048]], "relaxed_in": "r²SCAN", "starting_structure": "a calculated one from the Alexandria database"}, "values": {"plasma_frequency_eV": 3.56, "rms_fermi_velocity_1e5_m_per_s": 5.67, "resistivity_times_mean_free_path_1e-16_ohm_m2": 24.1, "lowest_plasma_frequency_eV": 2.13, "highest_plasma_frequency_eV": 4.48, "resistivity_times_mean_free_path_along_best_axis_1e-16_ohm_m2": 16.9, "resistivity_times_mean_free_path_along_worst_axis_1e-16_ohm_m2": 54.9}, "ground_state": {"method": "r²SCAN", "program": "dft", "energy_above_hull_meV_per_atom": 137, "magnetic_order": "none"}, "notes_on_the_results": {"notes": ["The plasma frequency is 4.48 eV along a, 3.66 along c and 2.13 along b, with a root mean square of 3.56. On their own k-mesh, these sums have 0.32 states per eV and atom at the Fermi level.", "The resistivity times λ is 16.9 × 10⁻¹⁶ Ω m² along a, 21.2 along c and 54.9 along b, with a harmonic mean of 24.1."]}, "run_times": {"this_property": ["r²SCAN single point with band energies, 22 runs (18 atoms, 120 k-points): from 9 s (bands at 50 k-points) to 2.6 min (bands at 1,667 k-points) on 16 vCPUs, summing to 28 min.", "BoltzTraP2, band interpolation and Boltzmann transport, 5 runs (18 atoms): from 3 s (6 bands, 50 irreducible k-points) to 16 s (7 bands, 1,717 irreducible k-points) on 4 vCPUs (AMD EPYC), summing to 31 s.", "BoltzTraP2, band interpolation and Boltzmann transport, 2 runs (18 atoms, 7 bands): 68 s (4,584 irreducible k-points) and 13 min (13,338 irreducible k-points) on 32 vCPUs (Intel Xeon).", "Together these used 15 vCPU-hours."]}}